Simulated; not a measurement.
{"formula": "HfZr3N4", "space_group": "R-3m", "property": "surface energy and work function", "of": {"face": "(1 0 -1 1)", "termination": "half a plane of Zr, with N at 0.35 Å, Zr at 0.70 Å, N at 1.05 Å and Hf at 1.39 Å beneath it as cut"}, "method": {"name": "r²SCAN on a slab", "program": "dft", "known_error": "In our r²SCAN tests, work functions were 0.2 eV too low on average and up to 0.7 (37 faces of 16 crystals), and five elements' mean surface energies within 21% of measurement; compounds' are untested."}, "notes": ["The surface stress is rough: in our test on one face of a metal, it went from 0.8 to 1.9 N/m with the mesh and the thickness.", "The cut leaves half of one plane on each side, and a face that ends in a whole plane can have very different values.", "The cut breaks 29.2 Zr–Zr (3.23 to 3.24 Å), 26.3 Zr–N (2.28 to 2.32 Å), 5.8 Hf–Hf (3.23 Å), 5.8 Hf–N (2.25 Å) and 5.8 Hf–Zr (3.23 Å) bonds per nm², for the two new faces together.", "The slab is bare and stoichiometric. A learned potential (PET-OMat) chose its cut and starting positions, from which r²SCAN relaxed it. A reconstruction may have been missed, and no other thickness was tried.", "The values leave out spin–orbit coupling."], "values": {"surface_energy_J_per_m2": 2.6, "work_function_eV": 3.83, "tensile_surface_stress_averaged_over_directions_N_per_m": -0.3, "outer_atoms_move_out_from_slab_middle_A": {"Zr": -0.22}}, "structure": {"cell": {"a": 3.231, "c": 31.705}, "sites": [["Hf", "3a", 0, 0, 0], ["Zr", "3b", 0, 0, 0.5], ["Zr", "6c", 0, 0, 0.2501], ["N", "6c", 0, 0, 0.1249], ["N", "6c", 0, 0, 0.3733]], "relaxed_in": "r²SCAN", "starting_structure": "a calculated one from the Alexandria database", "slab": {"atoms": 64, "thickness_A": 11.1, "surface_cell": {"a": 6.46, "b": 10.73, "gamma": 98.7}}}, "ground_state": {"method": "r²SCAN", "program": "dft", "energy_above_hull_meV_per_atom": 33, "magnetic_order": "none"}, "notes_on_the_results": {"notes": ["Another cut of this face gives 2.58 J/m², as the mean of its two sides.", "Another cut of this face gives 2.61 J/m², as the mean of its two sides."]}, "run_times": {"this_property": ["The learned potential PET-OMat, first guess at the structure, which DFT may not use (8 atoms): 9 s on 4 vCPUs (AMD EPYC).", "The learned potential PET-OMat, screening and relaxations of candidate slabs, 3 runs (at most 112 atoms): from 24 s (1 face) to 3.8 min (14 faces) on 16 vCPUs (AMD EPYC), summing to 5.0 min.", "r²SCAN relaxation in a fixed cell (40 atoms, 36 k-points, cell with vacuum, 8 steps): 38 s on 16 vCPUs (AMD EPYC).", "r²SCAN single point, 2 runs: 2.1 min (8 atoms, 2,465 k-points) and 2.2 min (40 atoms, 85 k-points, cell with vacuum) on 4 vCPUs (Intel Xeon 6975P-C).", "r²SCAN relaxation in a fixed cell, 5 runs (cell with vacuum): from 18 s (16 atoms, 84 k-points, 5 steps) to 3.1 min (64 atoms, 24 k-points, 7 steps) on 16 vCPUs (AMD EPYC), summing to 8.0 min.", "r²SCAN single point, 8 runs: from 18 s (16 atoms, 170 k-points, cell with vacuum) to 3.6 min (64 atoms, 54 k-points, cell with vacuum) on 16 vCPUs (AMD EPYC), summing to 10 min.", "Together these used 6.6 vCPU-hours.", "These runs were for 6 cuts of its faces together."]}}